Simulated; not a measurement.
{"material": "amorphous Hf₀.₆Sc₀.₄O₁.₈ on Si", "family": "amorphous insulators on silicon, germanium and other cubic channels", "design": {"channel": "Si", "host": "Hf", "guest": "Sc", "share": 0.4, "nitrogen": 0}, "what": "one periodic stack of amorphous Hf₀.₆Sc₀.₄O₁.₈ and Si(001), with two interfaces", "formula": "Hf24Sc16O88Si88", "method": "A stack is periodic, with two abrupt interfaces on Si(001), and has no native oxide, interlayer, hydrogen or fixed charge. The insulator has just enough extra anions to take the electrons of the faces' cut bonds. The insulator was melted and quenched between the faces by the learned potential PET-MAD, with every mass set to 25 u, under restraints that keep the channel whole, its back bonds free of anions, the anions apart and the film unpolarised. Then r²SCAN relaxed it for up to about eight steps at one k-point, with the channel's inner planes held, and lined up the two sides by the potentials at their atoms. The insulator's edges are medians over 6 cells of the glass alone, which PET-MAD quenched and r²SCAN relaxed. They are from PBE0 with 1/ε∞ of exact exchange, in one snapshot of PET-MAD's zero-point and 300 K vibrations. The channel's edges are HSE06's at r²SCAN's lattice, with the valence edge raised as spin–orbit coupling raises r²SCAN's. The code is our DFT code, but for the channel's lattice and spin–orbit shift and the glass's ε∞, which are VASP's.", "check_against_measurements": {"summary": "This method failed its check, against internal photoemission from one group on 12 channels and photoemission from seven groups on silicon. Between channels, a change in the insulator's conduction edge over the channel's valence edge was 0.68 eV off (root mean square), where 0.5 was allowed and predicting no change gives 0.70. A change of insulator was 0.69 eV off for electrons, against 0.64, and 0.87 for holes, against 0.92. Without silica, both were about twice as far off as predicting no change. Against internal photoemission, the conduction edges of insulators other than silica lay 0.5 eV too low on silicon, on average, and 0.5 eV too high on germanium. Barriers for holes were 0.7 eV too high on average, and Al₂O₃'s and HfO₂'s on silicon 0.9 to 2.3 eV too high. Nine of the alloy channels weren't compared, SiGe among them. The channel's gap, which the barrier for electrons subtracts, is unchecked, as are the density, the permittivity and the bonds.", "properties": {}}, "caveats": ["The potential feels no long-range field, and it sets where the ions near the interface end up, and so the interface's dipole. Melting eight pairs again in r²SCAN moved their mean barriers by up to 0.7 eV, and the standard errors leave that out.", "A stack has a gap if r²SCAN gives it over 0.3 eV at its one k-point. The others are averaged in, and the mean is unsound if they are the majority.", "By our own rule, a cell is partly crystallised if its cations' strongest Bragg peak is over half a perfect crystal's. Glassy ones have 0.15 to 0.4 of it, and some lie between.", "The hybrid's gaps of these glasses can miss those of real films by about 2 eV either way. Silica's is 9.9 eV against a measured 8.9 (Afanas'ev and Stesmans, 2000)."], "against_photoemission": "This very pair wasn't compared. In the check's HfO₂ on Si, the insulator's conduction edge over the channel's valence edge is 0.65 eV below the median of 3 series of measurements (whose values span 0.1 eV), and the barrier for holes is 1.12 eV above the median of 6 series of measurements (whose values span 0.6 eV). In the check's Hf₀.₇Si₀.₃O₂ on Si, the insulator's conduction edge over the channel's valence edge is 0.37 eV below the median of 2 series of measurements (whose values span 0.5 eV), and the barrier for holes is 1.20 eV above the median of 2 series of measurements (whose values span 0.6 eV). In the check's Hf₀.₉Si₀.₁O₂ on Si, the insulator's conduction edge over the channel's valence edge is 0.25 eV below one group's measured value, and the barrier for holes is 0.63 eV above one group's measured value. This design may miss by another amount.", "this_stack": {"electron_barrier_ev": 1.15, "hole_barrier_ev": 3.809, "r2scan_gap_at_one_k_point_ev": 1.268}, "mean_of_all_stacks": {"electron_barrier_ev": 1.491, "hole_barrier_ev": 3.466, "percent_with_a_gap": 100.0}, "partly_crystallised": false, "strongest_bragg_peak_of_the_cations": 0.217, "mean_atom_of_the_channel_faces": {"bonds_to_insulator_anions": 2.0, "bonds_to_insulator_cations": 0.0, "bonds_along_the_face": 0.0, "share_with_under_four_bonds": 0.0}, "largest_force_left_ev_angstrom": 0.037, "quench_ps": 13.8, "structure_from_learned_potential": {"lattice_angstrom": [[10.88, 0.0, 0.0], [0.0, 10.88, 0.0], [0.0, 0.0, 30.065]], "sites_fractional": [["Si", 0.9902, 0.9653, 0.4498], ["Si", 0.2774, 0.2855, 0.4573], ["Si", 0.9729, 0.4881, 0.4578], ["Si", 0.2803, 0.7676, 0.4518], ["Si", 0.4773, 0.9811, 0.4484], ["Si", 0.7788, 0.2614, 0.4565], ["Si", 0.5036, 0.4781, 0.455], ["Si", 0.7609, 0.7811, 0.4571], ["Si", 0.1261, 0.3851, 0.4128], ["Si", 0.3663, 0.1296, 0.409], ["Si", 0.1298, 0.8618, 0.4051], ["Si", 0.3913, 0.6234, 0.4097], ["Si", 0.6324, 0.363, 0.4088], ["Si", 0.8829, 0.1197, 0.4099], ["Si", 0.6253, 0.878, 0.4061], ["Si", 0.8649, 0.6271, 0.4117], ["Si", 0.0052, 0.2529, 0.365], ["Si", 0.2469, 0.0011, 0.3623], ["Si", 0.9956, 0.7423, 0.3626], ["Si", 0.2532, 0.5038, 0.3646], ["Si", 0.4991, 0.2466, 0.363], ["Si", 0.7523, 0.0041, 0.3625], ["Si", 0.5043, 0.7497, 0.3616], ["Si", 0.7482, 0.4992, 0.3636], ["Si", 0.125, 0.125, 0.3166], ["Si", 0.375, 0.375, 0.3166], ["Si", 0.125, 0.625, 0.3166], ["Si", 0.375, 0.875, 0.3166], ["Si", 0.625, 0.125, 0.3166], ["Si", 0.875, 0.375, 0.3166], ["Si", 0.625, 0.625, 0.3166], ["Si", 0.875, 0.875, 0.3166], ["Si", 0.0, 0.0, 0.2714], ["Si", 0.25, 0.25, 0.2714], ["Si", 0.0, 0.5, 0.2714], ["Si", 0.25, 0.75, 0.2714], ["Si", 0.5, 0.0, 0.2714], ["Si", 0.75, 0.25, 0.2714], ["Si", 0.5, 0.5, 0.2714], ["Si", 0.75, 0.75, 0.2714], ["Si", 0.125, 0.375, 0.2262], ["Si", 0.375, 0.125, 0.2262], ["Si", 0.125, 0.875, 0.2262], ["Si", 0.375, 0.625, 0.2262], ["Si", 0.625, 0.375, 0.2262], ["Si", 0.875, 0.125, 0.2262], ["Si", 0.625, 0.875, 0.2262], ["Si", 0.875, 0.625, 0.2262], ["Si", 0.0, 0.25, 0.1809], ["Si", 0.25, 0.0, 0.1809], ["Si", 0.0, 0.75, 0.1809], ["Si", 0.25, 0.5, 0.1809], ["Si", 0.5, 0.25, 0.1809], ["Si", 0.75, 0.0, 0.1809], ["Si", 0.5, 0.75, 0.1809], ["Si", 0.75, 0.5, 0.1809], ["Si", 0.125, 0.125, 0.1357], ["Si", 0.375, 0.375, 0.1357], ["Si", 0.125, 0.625, 0.1357], ["Si", 0.375, 0.875, 0.1357], ["Si", 0.625, 0.125, 0.1357], ["Si", 0.875, 0.375, 0.1357], ["Si", 0.625, 0.625, 0.1357], ["Si", 0.875, 0.875, 0.1357], ["Si", 0.0016, 0.9961, 0.0886], ["Si", 0.2519, 0.2489, 0.0897], ["Si", 0.0006, 0.4975, 0.0893], ["Si", 0.2513, 0.7513, 0.0879], ["Si", 0.5012, 0.9948, 0.0897], ["Si", 0.7529, 0.2497, 0.0906], ["Si", 0.4975, 0.5002, 0.0901], ["Si", 0.7544, 0.7485, 0.0889], ["Si", 0.1273, 0.3732, 0.0436], ["Si", 0.3731, 0.117, 0.0449], ["Si", 0.125, 0.8724, 0.04], ["Si", 0.3773, 0.6246, 0.0421], ["Si", 0.6232, 0.3723, 0.0466], ["Si", 0.8782, 0.126, 0.0446], ["Si", 0.6306, 0.8743, 0.0433], ["Si", 0.8775, 0.6206, 0.0423], ["Si", 0.0176, 0.2327, 0.9981], ["Si", 0.2269, 0.0239, 0.9953], ["Si", 0.0262, 0.7184, 0.9954], ["Si", 0.2367, 0.5118, 0.9973], ["Si", 0.5229, 0.2208, 0.0038], ["Si", 0.7367, 0.0216, 0.9991], ["Si", 0.5258, 0.7303, 0.998], ["Si", 0.7243, 0.5143, 0.0006], ["O", 0.811, 0.3837, 0.7664], ["Hf", 0.9889, 0.6987, 0.8825], ["O", 0.6084, 0.4917, 0.5934], ["Sc", 0.7883, 0.8577, 0.5645], ["Sc", 0.2336, 0.0702, 0.7553], ["Hf", 0.0054, 0.726, 0.747], ["Hf", 0.9436, 0.5506, 0.5713], ["O", 0.6828, 0.2114, 0.5939], ["O", 0.8599, 0.0226, 0.5483], ["O", 0.9959, 0.5456, 0.5072], ["Sc", 0.1395, 0.5819, 0.6561], ["O", 0.373, 0.8782, 0.8577], ["O", 0.2237, 0.9003, 0.5656], ["O", 0.8783, 0.848, 0.8673], ["O", 0.8789, 0.1476, 0.6345], ["Hf", 0.9236, 0.4703, 0.8113], ["Hf", 0.0494, 0.9846, 0.5572], ["Sc", 0.965, 0.8698, 0.6546], ["O", 0.7518, 0.1969, 0.8905], ["O", 0.2748, 0.9903, 0.9456], ["O", 0.9608, 0.2827, 0.9516], ["O", 0.0484, 0.1627, 0.7718], ["O", 0.5191, 0.403, 0.7831], ["Sc", 0.0568, 0.1519, 0.6576], ["O", 0.1301, 0.6079, 0.589], ["O", 0.3909, 0.8575, 0.6276], ["O", 0.9401, 0.5379, 0.6428], ["O", 0.6114, 0.1713, 0.7904], ["O", 0.5693, 0.0701, 0.6693], ["O", 0.4545, 0.3886, 0.8624], ["Hf", 0.2598, 0.7191, 0.562], ["O", 0.4242, 0.1531, 0.8694], ["O", 0.9828, 0.7516, 0.9455], ["Hf", 0.8475, 0.3594, 0.9078], ["Hf", 0.3021, 0.7925, 0.7052], ["O", 0.4371, 0.6483, 0.849], ["O", 0.8364, 0.0707, 0.8213], ["O", 0.4111, 0.0725, 0.77], ["O", 0.0452, 0.1692, 0.5728], ["O", 0.4935, 0.2812, 0.5417], ["O", 0.6441, 0.8648, 0.7762], ["Hf", 0.4804, 0.5537, 0.6369], ["Sc", 0.7567, 0.2417, 0.8213], ["O", 0.5902, 0.7108, 0.6216], ["Hf", 0.7174, 0.1809, 0.6625], ["O", 0.9022, 0.8647, 0.7737], ["O", 0.6623, 0.6055, 0.7819], ["O", 0.3842, 0.3906, 0.4654], ["Hf", 0.9067, 0.0429, 0.7577], ["Sc", 0.569, 0.1014, 0.5483], ["Hf", 0.2839, 0.0, 0.6224], ["O", 0.9359, 0.2941, 0.8476], ["O", 0.881, 0.7348, 0.6969], ["O", 0.1776, 0.8045, 0.7624], ["O", 0.2391, 0.2496, 0.5082], ["O", 0.0704, 0.0067, 0.4923], ["O", 0.6664, 0.6767, 0.8647], ["O", 0.2313, 0.708, 0.4985], ["O", 0.2294, 0.2068, 0.7104], ["Sc", 0.5657, 0.7224, 0.7424], ["Sc", 0.8929, 0.4321, 0.6996], ["O", 0.0954, 0.4062, 0.8058], ["O", 0.3895, 0.7072, 0.7576], ["Hf", 0.4465, 0.2375, 0.8092], ["O", 0.8559, 0.3906, 0.5662], ["O", 0.4816, 0.4047, 0.6852], ["O", 0.3513, 0.4077, 0.61], ["Sc", 0.7646, 0.6692, 0.6484], ["O", 0.8801, 0.3706, 0.4653], ["Hf", 0.5706, 0.8938, 0.6384], ["Sc", 0.1294, 0.3402, 0.7437], ["Sc", 0.5769, 0.0213, 0.7442], ["Hf", 0.576, 0.5194, 0.8352], ["O", 0.0017, 0.2981, 0.6953], ["O", 0.3795, 0.8753, 0.4662], ["O", 0.7282, 0.3515, 0.6835], ["O", 0.1134, 0.7468, 0.6837], ["O", 0.1335, 0.6159, 0.986], ["O", 0.4625, 0.2668, 0.9578], ["Sc", 0.6492, 0.3697, 0.5484], ["Sc", 0.6269, 0.4413, 0.7317], ["O", 0.7914, 0.9803, 0.9512], ["O", 0.6181, 0.9399, 0.5758], ["O", 0.7573, 0.0918, 0.7232], ["O", 0.2654, 0.2568, 0.7931], ["O", 0.9425, 0.5175, 0.8818], ["O", 0.9691, 0.8314, 0.5842], ["Hf", 0.3237, 0.3221, 0.6703], ["O", 0.5468, 0.0455, 0.4888], ["O", 0.7008, 0.7601, 0.5069], ["O", 0.2427, 0.1964, 0.6266], ["O", 0.7603, 0.4514, 0.9539], ["O", 0.6263, 0.6224, 0.9877], ["O", 0.8802, 0.8709, 0.4678], ["O", 0.1488, 0.7122, 0.8562], ["O", 0.9136, 0.66, 0.8112], ["Hf", 0.3553, 0.3253, 0.9119], ["O", 0.2086, 0.4431, 0.6935], ["O", 0.3977, 0.0918, 0.5785], ["O", 0.2844, 0.4557, 0.9501], ["O", 0.123, 0.13, 0.9865], ["O", 0.5819, 0.5094, 0.5016], ["O", 0.998, 0.0065, 0.7008], ["O", 0.795, 0.6556, 0.5777], ["Hf", 0.1099, 0.2298, 0.8342], ["O", 0.4199, 0.64, 0.5693], ["Sc", 0.2906, 0.7444, 0.8178], ["Hf", 0.7623, 0.7823, 0.8185], ["Hf", 0.3278, 0.2611, 0.5654], ["O", 0.6435, 0.9165, 0.8657], ["O", 0.0018, 0.5358, 0.7422], ["Hf", 0.52, 0.7852, 0.8847], ["O", 0.7714, 0.8596, 0.6371], ["O", 0.4884, 0.7808, 0.9487], ["O", 0.3252, 0.6431, 0.6612], ["O", 0.6284, 0.1225, 0.9888], ["O", 0.5068, 0.8584, 0.7036], ["O", 0.2061, 0.2273, 0.8922], ["O", 0.176, 0.0471, 0.8316], ["Hf", 0.7849, 0.012, 0.886], ["Hf", 0.8658, 0.2011, 0.5677], ["O", 0.2723, 0.9719, 0.694], ["Sc", 0.6, 0.6449, 0.5508], ["Hf", 0.2933, 0.0332, 0.8813], ["O", 0.0987, 0.9899, 0.6267], ["O", 0.6244, 0.5967, 0.6918], ["O", 0.7389, 0.2275, 0.5086], ["O", 0.7318, 0.4205, 0.8505]]}, "structure_after_r2scan": {"lattice_angstrom": [[10.88, 0.0, 0.0], [0.0, 10.88, 0.0], [0.0, 0.0, 30.065]], "sites_fractional": [["Si", 0.9874, 0.9652, 0.4487], ["Si", 0.2753, 0.2892, 0.4556], ["Si", 0.9689, 0.4915, 0.4573], ["Si", 0.2783, 0.771, 0.4494], ["Si", 0.4738, 0.9842, 0.4478], ["Si", 0.7759, 0.2656, 0.456], ["Si", 0.5007, 0.4811, 0.4536], ["Si", 0.7575, 0.7844, 0.4559], ["Si", 0.1234, 0.389, 0.4128], ["Si", 0.3639, 0.1321, 0.4088], ["Si", 0.1271, 0.8641, 0.4039], ["Si", 0.3898, 0.626, 0.4089], ["Si", 0.6304, 0.3654, 0.4085], ["Si", 0.8805, 0.122, 0.4104], ["Si", 0.6229, 0.8818, 0.4059], ["Si", 0.8616, 0.6292, 0.4116], ["Si", 0.0042, 0.2538, 0.3648], ["Si", 0.247, 0.0019, 0.3617], ["Si", 0.9944, 0.7422, 0.362], ["Si", 0.2529, 0.5041, 0.364], ["Si", 0.4986, 0.2468, 0.3626], ["Si", 0.7525, 0.0048, 0.3622], ["Si", 0.5047, 0.7511, 0.3611], ["Si", 0.748, 0.4995, 0.3631], ["Si", 0.125, 0.125, 0.3166], ["Si", 0.375, 0.375, 0.3166], ["Si", 0.125, 0.625, 0.3166], ["Si", 0.375, 0.875, 0.3166], ["Si", 0.625, 0.125, 0.3166], ["Si", 0.875, 0.375, 0.3166], ["Si", 0.625, 0.625, 0.3166], ["Si", 0.875, 0.875, 0.3166], ["Si", 0.0, 0.0, 0.2714], ["Si", 0.25, 0.25, 0.2714], ["Si", 0.0, 0.5, 0.2714], ["Si", 0.25, 0.75, 0.2714], ["Si", 0.5, 0.0, 0.2714], ["Si", 0.75, 0.25, 0.2714], ["Si", 0.5, 0.5, 0.2714], ["Si", 0.75, 0.75, 0.2714], ["Si", 0.125, 0.375, 0.2262], ["Si", 0.375, 0.125, 0.2262], ["Si", 0.125, 0.875, 0.2262], ["Si", 0.375, 0.625, 0.2262], ["Si", 0.625, 0.375, 0.2262], ["Si", 0.875, 0.125, 0.2262], ["Si", 0.625, 0.875, 0.2262], ["Si", 0.875, 0.625, 0.2262], ["Si", 0.0, 0.25, 0.1809], ["Si", 0.25, 0.0, 0.1809], ["Si", 0.0, 0.75, 0.1809], ["Si", 0.25, 0.5, 0.1809], ["Si", 0.5, 0.25, 0.1809], ["Si", 0.75, 0.0, 0.1809], ["Si", 0.5, 0.75, 0.1809], ["Si", 0.75, 0.5, 0.1809], ["Si", 0.125, 0.125, 0.1357], ["Si", 0.375, 0.375, 0.1357], ["Si", 0.125, 0.625, 0.1357], ["Si", 0.375, 0.875, 0.1357], ["Si", 0.625, 0.125, 0.1357], ["Si", 0.875, 0.375, 0.1357], ["Si", 0.625, 0.625, 0.1357], ["Si", 0.875, 0.875, 0.1357], ["Si", 0.001, 0.9975, 0.089], ["Si", 0.2508, 0.2495, 0.0899], ["Si", 0.0001, 0.4982, 0.0895], ["Si", 0.2503, 0.7522, 0.0881], ["Si", 0.4995, 0.9961, 0.0898], ["Si", 0.751, 0.2516, 0.091], ["Si", 0.4962, 0.5018, 0.0902], ["Si", 0.7528, 0.7495, 0.0892], ["Si", 0.1268, 0.3744, 0.0437], ["Si", 0.3706, 0.1181, 0.0447], ["Si", 0.1238, 0.8737, 0.0401], ["Si", 0.3761, 0.6268, 0.042], ["Si", 0.6208, 0.3736, 0.0469], ["Si", 0.8773, 0.1294, 0.0456], ["Si", 0.6281, 0.8753, 0.0434], ["Si", 0.876, 0.6217, 0.0428], ["Si", 0.0161, 0.235, 0.9988], ["Si", 0.2236, 0.0258, 0.9956], ["Si", 0.0249, 0.7191, 0.9969], ["Si", 0.2351, 0.514, 0.9981], ["Si", 0.5207, 0.2223, 0.0044], ["Si", 0.7349, 0.0251, 0.0017], ["Si", 0.5243, 0.732, 0.9979], ["Si", 0.7216, 0.517, 0.0022], ["O", 0.8095, 0.3857, 0.7683], ["Hf", 0.9842, 0.7075, 0.8838], ["O", 0.5977, 0.5, 0.5924], ["Sc", 0.7801, 0.8649, 0.5635], ["Sc", 0.2275, 0.0829, 0.7555], ["Hf", 0.997, 0.7343, 0.7473], ["Hf", 0.9335, 0.5588, 0.5706], ["O", 0.6779, 0.2178, 0.5938], ["O", 0.8531, 0.0292, 0.5491], ["O", 0.9874, 0.5524, 0.507], ["Sc", 0.1287, 0.5942, 0.6545], ["O", 0.3695, 0.8853, 0.8567], ["O", 0.2142, 0.9007, 0.5671], ["O", 0.8813, 0.8657, 0.8706], ["O", 0.8805, 0.1638, 0.6341], ["Hf", 0.9152, 0.481, 0.8128], ["Hf", 0.0406, 0.9916, 0.5558], ["Sc", 0.9579, 0.8778, 0.6543], ["O", 0.7471, 0.2079, 0.8915], ["O", 0.2711, 0.993, 0.9451], ["O", 0.9592, 0.2868, 0.952], ["O", 0.0407, 0.1739, 0.7725], ["O", 0.5071, 0.4024, 0.7827], ["Sc", 0.0544, 0.1584, 0.6633], ["O", 0.1206, 0.6116, 0.5874], ["O", 0.3828, 0.869, 0.6315], ["O", 0.9311, 0.5484, 0.6431], ["O", 0.6068, 0.1747, 0.7925], ["O", 0.569, 0.0797, 0.6688], ["O", 0.4524, 0.3932, 0.8631], ["Hf", 0.2477, 0.7217, 0.5587], ["O", 0.4199, 0.1552, 0.8694], ["O", 0.9803, 0.755, 0.9468], ["Hf", 0.8461, 0.3672, 0.9093], ["Hf", 0.2975, 0.8027, 0.7043], ["O", 0.4311, 0.6532, 0.8485], ["O", 0.8287, 0.0745, 0.8223], ["O", 0.4062, 0.0867, 0.7668], ["O", 0.0405, 0.1771, 0.5653], ["O", 0.4858, 0.2876, 0.5431], ["O", 0.6426, 0.8755, 0.7763], ["Hf", 0.4709, 0.5653, 0.6352], ["Sc", 0.7515, 0.2515, 0.822], ["O", 0.581, 0.7213, 0.6195], ["Hf", 0.7158, 0.1917, 0.6614], ["O", 0.9012, 0.8766, 0.7743], ["O", 0.6419, 0.5938, 0.7764], ["O", 0.3827, 0.3932, 0.4651], ["Hf", 0.9004, 0.0549, 0.7588], ["Sc", 0.5612, 0.1084, 0.5477], ["Hf", 0.2736, 0.0072, 0.6216], ["O", 0.9315, 0.301, 0.8483], ["O", 0.8713, 0.7415, 0.6978], ["O", 0.171, 0.8025, 0.7618], ["O", 0.2362, 0.2539, 0.5068], ["O", 0.069, 0.002, 0.4916], ["O", 0.6612, 0.6893, 0.8584], ["O", 0.224, 0.7109, 0.4957], ["O", 0.2139, 0.2191, 0.71], ["Sc", 0.5638, 0.7329, 0.7423], ["Sc", 0.8823, 0.4425, 0.7015], ["O", 0.0894, 0.4168, 0.8076], ["O", 0.3869, 0.7209, 0.7571], ["Hf", 0.4406, 0.2411, 0.8095], ["O", 0.847, 0.3995, 0.5665], ["O", 0.4675, 0.4163, 0.6844], ["O", 0.3374, 0.4172, 0.6091], ["Sc", 0.7553, 0.6773, 0.6475], ["O", 0.879, 0.3723, 0.4663], ["Hf", 0.5645, 0.9034, 0.6382], ["Sc", 0.1195, 0.3545, 0.7447], ["Sc", 0.5743, 0.0314, 0.7433], ["Hf", 0.5693, 0.5243, 0.8336], ["O", 0.9899, 0.3081, 0.6973], ["O", 0.3764, 0.8775, 0.4659], ["O", 0.719, 0.3607, 0.6844], ["O", 0.1031, 0.7588, 0.6826], ["O", 0.1308, 0.6162, 0.9856], ["O", 0.4615, 0.2677, 0.9577], ["Sc", 0.6427, 0.3767, 0.5479], ["Sc", 0.6086, 0.4503, 0.7302], ["O", 0.7921, 0.9858, 0.9535], ["O", 0.6106, 0.9481, 0.5757], ["O", 0.7538, 0.1041, 0.7233], ["O", 0.2584, 0.2654, 0.7928], ["O", 0.9375, 0.5267, 0.8827], ["O", 0.9603, 0.8366, 0.5846], ["Hf", 0.3105, 0.3349, 0.6691], ["O", 0.5418, 0.0488, 0.4888], ["O", 0.6945, 0.766, 0.5059], ["O", 0.2333, 0.2038, 0.6267], ["O", 0.7575, 0.455, 0.955], ["O", 0.6248, 0.6244, 0.9874], ["O", 0.8769, 0.8732, 0.4682], ["O", 0.1427, 0.7199, 0.8565], ["O", 0.9005, 0.6725, 0.8126], ["Hf", 0.354, 0.3284, 0.9127], ["O", 0.1934, 0.4542, 0.6921], ["O", 0.3873, 0.0967, 0.5777], ["O", 0.284, 0.4582, 0.9506], ["O", 0.1188, 0.1308, 0.9855], ["O", 0.576, 0.5146, 0.501], ["O", 0.9914, 0.0135, 0.702], ["O", 0.7845, 0.6628, 0.577], ["Hf", 0.1056, 0.2394, 0.8348], ["O", 0.4097, 0.6504, 0.5686], ["Sc", 0.2858, 0.7492, 0.8179], ["Hf", 0.7653, 0.812, 0.8214], ["Hf", 0.3185, 0.2668, 0.5646], ["O", 0.6422, 0.926, 0.8684], ["O", 0.9919, 0.5444, 0.7448], ["Hf", 0.5155, 0.7915, 0.8835], ["O", 0.7635, 0.8678, 0.6373], ["O", 0.4887, 0.7806, 0.9474], ["O", 0.3158, 0.653, 0.6613], ["O", 0.6269, 0.1246, 0.9891], ["O", 0.5042, 0.8701, 0.7039], ["O", 0.2032, 0.2313, 0.8921], ["O", 0.1714, 0.0544, 0.8306], ["Hf", 0.7805, 0.0251, 0.8899], ["Hf", 0.863, 0.21, 0.5668], ["O", 0.2596, 0.9828, 0.6946], ["Sc", 0.5913, 0.6529, 0.5491], ["Hf", 0.2872, 0.039, 0.8814], ["O", 0.0867, 0.0032, 0.6258], ["O", 0.6124, 0.6072, 0.6891], ["O", 0.7333, 0.2336, 0.5084], ["O", 0.7272, 0.4306, 0.8504]]}, "definitions": "The barrier for holes is the channel's valence edge less the insulator's, and that for electrons is the insulator's conduction edge less the channel's. By our own rule, the glass's valence edge passes over one filled level for every 20 anions, which in oxides usually puts it 0.2 to 0.7 eV under the highest, and with nitrogen can put it further. Its conduction edge passes over up to as many empty levels that are spread over fewer than ten atoms.", "run_times": ["r²SCAN and HSE06 on the channel's crystal in our DFT code (8 atoms): 26 s on 16 vCPUs (Intel Xeon).", "melt, quench and vibrations of the glass with PET-MAD, 6 runs (98 atoms): 1,134 to 1,281 s each on 4 vCPUs (Intel Xeon).", "r²SCAN relaxation of the glass in our DFT code, 6 runs (98 atoms): 154 to 332 s each on 16 vCPUs (AMD EPYC, Intel Xeon).", "levels of the glass in our DFT code, once with HSE06 and twice with dielectric-dependent PBE0, 6 runs (98 atoms): 350 to 711 s each on 16 vCPUs (AMD EPYC, Intel Xeon).", "melt and quench of the insulator on the channel with PET-MAD, 10 runs (216 atoms): 614 to 1,482 s each on 16 vCPUs (AMD EPYC, Intel Xeon).", "r²SCAN relaxation of the stack in our DFT code, 10 runs (216 atoms): 153 to 453 s each on 16 vCPUs (AMD EPYC, Intel Xeon)."]}